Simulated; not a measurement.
{"formula": "Sr2NiAgAs2", "space_group": "P-6m2", "property": "magnetic ground state among collinear orders", "method": {"name": "r²SCAN", "program": "dft", "known_error": "On metals of V to Ni other than oxides and halides in our tests, it told rightly whether a magnet has a net moment or is an antiferromagnet in 82 of 96, made strong magnets' net moments 14% too large on average, and gave moments to 13 of 22 that have no magnetic order. Its competing phases and elements may have used any of our builds. Put on one zero, their energies agreed within 0.13 meV per atom in nine of ten, but about one magnetic run in fifty ended in another state."}, "notes": ["The moments are spins alone, and a site's is that within a sphere whose radius is about 0.4 of its atom's shortest bond.", "Moments that are too large can reverse the polarisation's sign, as they do in iron.", "In our tests r²SCAN made most magnetic metals' net moments too large, a few by over half. A weak moment can be several times too large, and even a large one may not be real."], "caution": "Some of these results are doubtful; see the notes after them.", "values": {"magnetic_order": "ferromagnetic", "kind_of_order_is_decided_in_this_method": false, "net_moment_μB_per_formula_unit": 0.15, "magnetisation_T": 0.012, "site_moments_μB": {"Ni": 0.13}, "spin_polarisation_at_fermi_level_percent": -49, "list_of_orders": [{"order": "parallel spins", "energy_meV_per_magnetic_atom": 0}, {"order": "no moments", "energy_meV_per_magnetic_atom": 5.2}]}, "structure": {"cell": {"a": 4.303, "c": 8.752}, "sites": [["Sr", "2g", 0, 0, 0.2401], ["Ni", "1c", "1/3", "2/3", 0], ["Ag", "1f", "2/3", "1/3", 0.5], ["As", "1d", "1/3", "2/3", 0.5], ["As", "1e", "2/3", "1/3", 0]], "relaxed_in": "r²SCAN", "starting_structure": "a calculated one from the Open Quantum Materials Database"}, "ground_state": {"method": "r²SCAN", "program": "dft", "energy_above_hull_meV_per_atom": 68}, "notes_on_the_results": {"notes": ["By their coarse meshes of k-points, the list's energies can be several meV off.", "The polarisation is averaged over about 0.1 eV, and is negative since it favours the minority spin.", "The magnetic order is undecided, since the lowest states are too close to rank with confidence. The values are for one of them. DFT often gives a metal weak moments that the real one lacks, so this one's may not be real.", "No state is clearly lower than this one, of those found from five collinear starts. The list's distances and energies, per Ni, are from rougher runs with fewer k-points, on the structure relaxed from parallel spins. With the two compared states relaxed and with the full k-points, the best other state lies within 0.1 meV per Ni of it. One rougher run, whose opposed spins are slight within the atomic spheres, ended 0.1 meV per Ni above parallel spins, and isn't counted among the other states."]}}